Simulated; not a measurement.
{"formula": "Ca3Si2O7", "space_group": "P2_1/c", "property": "lattice thermal conductivity", "of": {"temperature_K": 300}, "method": {"name": "the phonons' Boltzmann equation with three-phonon, four-phonon and isotope scattering, and wave-like tunnelling between branches, on forces from r²SCAN", "program": "The DFT code, phono3py 4.13 and FourPhonon 1.3, with our own scripts for the force constants", "known_error": "In our test of r²SCAN near 300 K on 44 crystals that are bonded in three dimensions, it lay typically 13% above single crystals' measured values and 50% above polycrystals', and one in ten was off by a factor of 2."}, "notes": ["The conductivity is a mean over directions, for the perfect lattice as it is at 0 K, whether or not that survives to this temperature.", "The force constants were fitted to the forces in 70 randomly displaced supercells, with Born charges found by perturbation theory with r²SCAN.", "The strongest bonds set the cubic forces' share, which says little of a loosely held atom.", "The carriers' medians are weighted by the heat that each mode carries, and that of the free path needn't be the product of the other two. These medians follow whichever modes still carry the heat, so more scattering can raise them.", "Branches are counted from the lowest at each wavevector.", "The phonons' mesh has 75 wavevectors, and a listed mode's share of the heat is that of all its equivalent wavevectors together. The modes nearest Γ also stand for the longer waves that the mesh misses, so their shares, and those of the lowest frequencies, depend on the mesh. The four-phonon rates are sampled at random, so the lifetime and share of a mode that is scattered mostly that way can be far off.", "Tunnelling between branches is in the conductivity, and is left out of the shares of the heat and of the medians.", "The grains' walls are taken to scatter every phonon. The values by axis within one grain have the bulk crystal's tunnelling.", "An element's sites are numbered in the order in which the structure lists them.", "Wavevectors q are in the reciprocal axes of the conventional cell.", "The remaining notes are on the crystal's structure and ground state.", "The gap in r²SCAN is typically 20 to 30% too narrow, by our tests."], "values": {"conductivity_W_per_m_K": 1.7, "conductivity_by_axis_W_per_m_K": {"a": 1.8, "b": 1.7, "c": 1.7}, "principal_conductivities_W_per_m_K": [1.7, 1.7, 1.9], "isotopically_pure_conductivity_W_per_m_K": 1.7, "conductivity_in_100_nm_grains_W_per_m_K": 1.6, "conductivity_by_axis_within_one_100_nm_grain_W_per_m_K": {"a": 1.7, "b": 1.4, "c": 1.5}, "frequency_below_which_heat_is_carried_in_100_nm_grains_cm-1": {"50%": 71, "90%": 275}, "percent_of_heat_by_the_lowest_three_branches_in_100_nm_grains": 59, "lattice_thermal_diffusivity_mm2_per_s": 0.79, "isochoric_heat_capacity_MJ_per_m3_K": 2.19, "heat_carriers": {"median_free_path_nm": 12, "median_speed_km_per_s": 3.6, "median_lifetime_ps": 3.4, "percent_of_heat_capacity_that_carries_half_the_heat": 0.55}, "frequency_below_which_heat_is_carried_cm-1": {"50%": 55, "90%": 247}, "percent_of_heat_by_frequency_cm-1": {"0 to 50": 28, "50 to 100": 43, "100 to 150": 10, "150 to 200": 6, "200 to 250": 3, "250 to 300": 2, "300 to 350": 2, "350 to 400": 1, "400 to 450": 0, "over 450": 5}, "percent_of_heat_by_branch": {"1": 20, "2": 35, "3": 10, "4": 3, "5": 2, "6": 2, "7 to 144": 29}, "modes_that_carry_the_most_heat": [{"branch": 3, "at": "q = (0, 1/5, 0)", "equivalent_wavevectors": 2, "frequency_cm-1": 53, "speed_km_per_s": 6.6, "lifetime_ps": 7.3, "percent_of_heat": 6.9}, {"branch": 2, "at": "q = (0, 1/5, 0)", "equivalent_wavevectors": 2, "frequency_cm-1": 31, "speed_km_per_s": 4.1, "lifetime_ps": 18, "percent_of_heat": 6.5}, {"branch": 2, "at": "q = (1/5, 1/5, 0)", "equivalent_wavevectors": 4, "frequency_cm-1": 51, "speed_km_per_s": 3.9, "lifetime_ps": 6.2, "percent_of_heat": 4.7}, {"branch": 2, "at": "q = (1/5, 0, −1/3)", "equivalent_wavevectors": 2, "frequency_cm-1": 46, "speed_km_per_s": 4.0, "lifetime_ps": 8.0, "percent_of_heat": 4.4}, {"branch": 1, "at": "q = (1/5, 1/5, 0)", "equivalent_wavevectors": 4, "frequency_cm-1": 47, "speed_km_per_s": 3.7, "lifetime_ps": 5.7, "percent_of_heat": 3.7}, {"branch": 2, "at": "q = (1/5, 1/5, −1/3)", "equivalent_wavevectors": 4, "frequency_cm-1": 52, "speed_km_per_s": 3.6, "lifetime_ps": 5.0, "percent_of_heat": 3.6}, {"branch": 2, "at": "q = (1/5, 0, 0)", "equivalent_wavevectors": 2, "frequency_cm-1": 37, "speed_km_per_s": 3.9, "lifetime_ps": 7.5, "percent_of_heat": 3.4}, {"branch": 2, "at": "q = (0, 0, 1/3)", "equivalent_wavevectors": 2, "frequency_cm-1": 53, "speed_km_per_s": 3.8, "lifetime_ps": 6.9, "percent_of_heat": 3.4}], "heat_capacity_weighted_anharmonic_linewidth_percent_of_frequency": 3.8, "cubic_forces_at_classical_thermal_displacements_percent_of_harmonic": 15, "four_phonon_percent_of_heat_carrying_phonons_scattering": 16, "tunnelling_percent_of_conductivity": 39}, "structure": {"cell": {"a": 7.858, "b": 8.89, "c": 10.559, "beta": 119.5}, "sites": [["Ca", "4e", 0.2094, 0.0751, 0.1684], ["Ca", "4e", 0.2849, 0.093, 0.8412], ["Ca", "4e", 0.2896, 0.5587, 0.0089], ["Si", "4e", 0.016, 0.2155, 0.4102], ["Si", "4e", 0.4325, 0.734, 0.296], ["O", "4e", 0.0266, 0.1036, 0.9015], ["O", "4e", 0.0671, 0.1629, 0.5729], ["O", "4e", 0.1567, 0.1415, 0.3568], ["O", "4e", 0.21, 0.6543, 0.2029], ["O", "4e", 0.4214, 0.602, 0.8571], ["O", "4e", 0.451, 0.1021, 0.089], ["O", "4e", 0.4924, 0.2392, 0.3217]], "relaxed_in": "r²SCAN", "starting_structure": "a measured one from the Crystallography Open Database"}, "ground_state": {"method": "r²SCAN", "program": "dft", "energy_above_hull_meV_per_atom": 5, "magnetic_order": "none"}, "notes_on_the_results": {"notes": ["The direction of the lowest principal value lies 7° from c.", "The conductivity would be 15% higher without four-phonon scattering, and unchanged in the relaxation-time approximation.", "Our own correction for the longest sound waves, which phono3py's mesh samples poorly, gives 13% of the conductivity.", "Tunnelling isn't calculated again for the mean values without four-phonon scattering, with one isotope of each element and in grains, but is held at 0.67 W/(m K).", "By the fitted force constants, the lowest optical mode at Γ is 63 cm⁻¹, with 57% of its kinetic energy on O (21% on O4 and 15% on O2) and 39% on Ca (26% on Ca3); and the lowest mode of the waves that double the cell, at q = (0, 1/2, 0), is 58 cm⁻¹, moving the atoms mostly along a, with 44% of its kinetic energy on O (12% on O2), 40% on Ca (20% on Ca3 and 10% on Ca1) and 16% on Si.", "A separate calculation of its harmonic spectrum, by frozen waves, found no imaginary mode at its own wavevectors."]}, "run_times": {"this_property": ["Drawing of randomly displaced supercells: 8 s on 4 vCPUs (AMD EPYC).", "r²SCAN single point, 74 runs: from 13 s (144 atoms, 2 k-points) to 73 s (240 atoms, 4 k-points) on 16 vCPUs (AMD EPYC), summing to 35 min.", "r²SCAN DFPT permittivity and Born charges with their ground state (48 atoms, 16 k-points, further k-points of its own for the field's response): 93 s on 16 vCPUs (AMD EPYC).", "phono3py and FourPhonon, phonon Boltzmann transport with three-phonon scattering and randomly sampled four-phonon processes, after a fit of force constants to given forces (48 atoms, 75 three-phonon q-points): 27 min on 16 vCPUs (AMD EPYC).", "Together these used 17 vCPU-hours."]}}